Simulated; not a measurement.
{"formula": "Y4TaN5", "space_group": "I4", "property": "relaxed structure and formation energy", "method": {"name": "r²SCAN", "program": "dft", "known_error": "On compounds other than oxides and halides in our tests, it missed measured formation enthalpies by 0.06 eV per atom and volumes by 1.6% on average. Its competing phases and elements may have used any of our builds. Put on one zero, their energies agreed within 0.13 meV per atom in nine of ten, but about one magnetic run in fifty ended in another state."}, "notes": ["A learned potential took the relaxation's first steps, and DFT finished it. No distortion of lower symmetry was looked for, except any that an order of spins or orbitals brings, so the crystal may be unstable against one.", "The values with spin–orbit coupling rest on a further run, with no atom moved. All the others leave it out.", "The hull is built from a list of measured and predicted phases of these elements, in the same method. Most of those were relaxed by a learned potential and then loosely by DFT, which in a few left the potential's cell as it was.", "In our tests the cohesive energies of 22 transition metals missed by 0.4 eV per atom on average, and a compound carries its elements' errors in proportion.", "The states at the Fermi level are averaged over about 0.1 eV.", "A label such as N1 counts that element's sites, in the structure's order.", "The formation energy is relative to hcp Y (ferromagnetic in r²SCAN, unlike the real metal; the moments lower that metal by about 40 meV per Y atom), bcc Ta and N₂ molecules.", "Our list of phases has no other structure of this formula, so none was compared."], "structure": {"cell": {"a": 7.504, "c": 4.861}, "sites": [["Y", "8c", 0.1013, 0.3013, 0], ["Ta", "2a", 0, 0, 0.4609], ["N", "2a", 0, 0, 0.0496], ["N", "8c", 0.0927, 0.2769, 0.4968]], "relaxed_in": "r²SCAN", "before_relaxation": {"source": "a calculated one from the Alexandria database", "space_group": "I4", "cell": {"a": 7.55, "c": 4.882}, "sites": [["Y", "8c", 0.1015, 0.3015, 0], ["Ta", "2a", 0, 0, 0.4615], ["N", "2a", 0, 0, 0.05], ["N", "8c", 0.0927, 0.2771, 0.4973]]}}, "values": {"formation_energy_eV_per_atom": -1.776, "energy_above_hull_meV_per_atom": 63, "cohesive_energy_eV_per_atom": 6.61, "band_gap_eV": 0.0, "states_at_fermi_level_per_eV_per_atom": 0.22, "unenhanced_sommerfeld_coefficient_mJ_per_K2_per_mol_of_atoms": 0.53, "density_g_per_cm3": 7.36, "volume_Å3_per_atom": 13.69, "magnetic_order": "none", "formation_energy_with_spin_orbit_eV_per_atom": -1.774, "band_gap_with_spin_orbit_eV": 0.0, "states_at_fermi_level_with_spin_orbit_per_eV_per_atom": 0.22, "dimensions_of_bonding": 3, "is_polar": true, "nearest_neighbours_Å": {"Ta–N": 2.0, "Y–N": 2.37}, "neighbours": {"Y": "6 N at 2.37 to 2.56 Å, 3 Ta (1 at 3.27, 1 at 3.35 and 1 at 3.54 Å) and 9 Y (1 at 3.35, 2 at 3.37 and 6 at 3.39 Å) [YN₆ octahedron, angles 80 to 95°]", "Ta": "6 N (1 at 2.00, 4 at 2.20 and 1 at 2.86 Å) and 12 Y (4 at 3.27, 4 at 3.35 and 4 at 3.54 Å)", "N1": "2 Ta at 2.00 and 2.86 Å and 4 Y at 2.40 Å", "N2": "1 Ta at 2.20 Å and 5 Y at 2.37 to 2.56 Å"}, "lowest_mixture_of_other_formulas": [{"formula": "YN", "space_group": "Fm-3m", "share_of_atoms": 0.8, "formation_energy_eV_per_atom": -1.959, "structure_is_from": "the Materials Project"}, {"formula": "TaN", "space_group": "P-62m", "share_of_atoms": 0.2, "formation_energy_eV_per_atom": -1.359, "structure_is_from": "the Materials Project"}], "energy_above_that_mixture_meV_per_atom": 63}, "notes_on_the_results": {"notes": ["Through its 6 N, Y shares edges with 9 Y and 3 Ta, and corners with 5 Y (Y–N–Y 168 to 172°) and 1 Ta. Through its 6 N, Ta shares edges with 12 Y, and corners with 4 Y and 2 Ta (Ta–N–Ta 180°).", "No lower state came from starting with parallel spins."]}, "run_times": {"relaxation_and_ground_state": ["The learned potential PET-MAD, first guess at the structure, which DFT may not use (10 atoms): 12 s on 4 vCPUs (AMD EPYC).", "r²SCAN single point, 5 runs (10 atoms): from 10 s (81 k-points, spin-polarised) to 21 s (640 k-points) on 4 vCPUs (AMD EPYC), summing to 74 s.", "r²SCAN relaxation (10 atoms, 320 k-points, 6 steps): 8 s on 16 vCPUs (AMD EPYC).", "r²SCAN single point with band energies (10 atoms, 320 k-points, bands at 282 k-points): 17 s on 16 vCPUs (AMD EPYC).", "r²SCAN single point with density of states (10 atoms, 192 k-points, 1,536-point k-mesh for the density of states): 10 s on 16 vCPUs (AMD EPYC).", "r²SCAN+SOC single point with density of states (10 atoms, 192 k-points, 1,536-point k-mesh for the density of states): 27 s on 16 vCPUs (AMD EPYC).", "Together these used 22 vCPU-minutes."]}}